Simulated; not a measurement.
{"series": "Knocking atoms off a rearranged form of bare monoclinic HfO₂(001), then modified (O replaced by 2 F: 12 in the cell, or 11.4 per nm²), along the normal", "what_changes": "the kicked atoms", "about": "These values are gathered from the members' own records, and the series may have further members that aren't given here. A pair of members is compared in the methods that have both. The methods disagree on it if two put it in opposite orders, each by more than any stated margin, and it's otherwise too close to tell if one is within that margin. Signs are counted likewise. A percentage is null where the mean size is within the margin. Agreement between methods doesn't show that they're right.", "quantities": [{"quantity": "the least kick that takes it off, in eV", "methods_and_checks": ["Molecular dynamics in r²SCAN in VASP, on few k-points, with each threshold found to within 3%. Where surfaces are compared, each has one site, chosen for its few bonds to the host, and beside a foreign atom if any is. It needn't be the easiest site. A group's atoms all get the same velocity, and the threshold for a recoil of just one of them could be quite different. A sample was searched again in other functionals. Three thresholds in r²SCAN were checked against electron-beam damage. A threshold's largest part is the energy to free an atom, which was checked by 24 elements' cohesive energies, without zero-point or spin–orbit terms. In r²SCAN those are a mean of 0.36 eV (6%) off, and the differences between elements 0.51 eV (25%), of which 94% have the right sign. The three thresholds meet the marks that were set beforehand, and those differences miss theirs, of 20%. Neither check has a surface of this sort, so it's unchecked."], "members": [{"member": "HfF from atom 36, with 7 bonds to F, Hf and O", "note": "HfF₄ leaves. Its own record lists doubts.", "r²SCAN": 21.0}, {"member": "HfF from atom 37, with 7 bonds to F, Hf and O", "note": "HfF₄ leaves. Its own record lists doubts.", "r²SCAN": 19.8}, {"member": "HfF₄ from atom 37, with 7 bonds to F, Hf and O", "note": "Its own record lists doubts.", "r²SCAN": 18.6}]}, {"quantity": "the frozen removal energy, in eV", "methods_and_checks": ["In VASP, on few k-points. The energy to take the kicked atoms far away with every atom frozen, theirs and the slab's, as single points on the r²SCAN structure. The slab and the free atoms are each neutral, and each the lowest that a few starting spins led to. The other methods start from r²SCAN's electronic states, and only rVV10 has long-range dispersion. Nothing relaxes, so it's more than a desorption energy. It can't be measured."], "members": [{"member": "HfF from atom 36, with 7 bonds to F, Hf and O", "note": "Its own record lists doubts.", "r²SCAN": 22.86, "r²SCAN+rVV10": 23.28, "PBEsol": 22.45, "RPBE": 19.75, "HSE06": 22.79}, {"member": "HfF from atom 37, with 7 bonds to F, Hf and O", "note": "Its own record lists doubts.", "r²SCAN": 22.33, "r²SCAN+rVV10": 22.74, "PBEsol": 21.77, "RPBE": 19.24, "HSE06": 22.44}, {"member": "HfF₄ from atom 37, with 7 bonds to F, Hf and O", "note": "Its own record lists doubts.", "r²SCAN": 13.43, "r²SCAN+rVV10": 14.06, "PBEsol": 12.5, "RPBE": 9.93, "HSE06": 13.02}], "agreement": {"margin": 0.1, "all methods": {"on_each_member's_sign": {"agree": 3, "disagree": 0}, "on_each_pair's_order": {"agree": 3, "disagree": 0}}, "r²SCAN+rVV10 against r²SCAN": {"on_each_member's_sign": {"agree": 3, "disagree": 0}, "on_each_pair's_order": {"agree": 3, "disagree": 0}, "mean_difference": 0.487, "mean_absolute_difference_as_percent_of_the_mean_size": 2.5, "mean_absolute_difference_in_changes_between_members_as_percent_of_their_mean_size": 2.3}, "PBEsol against r²SCAN": {"on_each_member's_sign": {"agree": 3, "disagree": 0}, "on_each_pair's_order": {"agree": 3, "disagree": 0}, "mean_difference": -0.633, "mean_absolute_difference_as_percent_of_the_mean_size": 3.2, "mean_absolute_difference_in_changes_between_members_as_percent_of_their_mean_size": 5.5}, "RPBE against r²SCAN": {"on_each_member's_sign": {"agree": 3, "disagree": 0}, "on_each_pair's_order": {"agree": 3, "disagree": 0}, "mean_difference": -3.23, "mean_absolute_difference_as_percent_of_the_mean_size": 16.5, "mean_absolute_difference_in_changes_between_members_as_percent_of_their_mean_size": 4.3}, "HSE06 against r²SCAN": {"on_each_member's_sign": {"agree": 3, "disagree": 0}, "on_each_pair's_order": {"agree": 3, "disagree": 0}, "mean_difference": -0.123, "mean_absolute_difference_as_percent_of_the_mean_size": 1.0, "mean_absolute_difference_in_changes_between_members_as_percent_of_their_mean_size": 5.5}}}]}